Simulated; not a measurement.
{"formula": "Zr6FeCo5", "space_group": "Cmmm", "property": "relaxed structure and formation energy", "method": {"name": "r²SCAN", "program": "dft", "known_error": "On magnetic metals in our tests, it missed measured formation enthalpies by 0.08 eV per atom and volumes by 2% on average. Its competing phases and elements may have used any of our builds. Put on one zero, their energies agreed within 0.13 meV per atom in nine of ten, but about one magnetic run in fifty ended in another state."}, "notes": ["A learned potential took the relaxation's first steps, and DFT finished it. No distortion of lower symmetry was looked for, except any that an order of spins or orbitals brings, so the crystal may be unstable against one.", "The hull is built from a list of measured and predicted phases of these elements, in the same method. Most of those were relaxed by a learned potential and then loosely by DFT, which in a few left the potential's cell as it was.", "In our tests the cohesive energies of 22 transition metals missed by 0.4 eV per atom on average, and a compound carries its elements' errors in proportion.", "The states at the Fermi level are averaged over about 0.1 eV.", "A label such as Zr1 counts that element's sites, in the structure's order.", "The formation energy is relative to ω-Zr (lower in r²SCAN than its usual form), ferromagnetic bcc Fe and ferromagnetic fcc Co (lower in r²SCAN than its usual form).", "Our list of phases has no other structure of this formula, so none was compared.", "r²SCAN puts the magnetic metals Cr, Fe and Co too low in energy beside many of their compounds, so one that has been made can seem unstable, most of all where that element is among its competing phases. In our tests, the formation energies of CoSb, Co₂P, Zr₂Co, HfCo₂, FeGe, FeSi and Cr₃Si lay about 0.1 to 0.2 eV per atom above measured ones, but those of Pt's alloys with Cr or Fe (CrPt₃, FePt, FePt₃ and Fe₃Pt) lay about as far below.", "r²SCAN can give a metal moments that are too large, or that the real one lacks, and can choose the wrong order."], "structure": {"cell": {"a": 4.537, "b": 13.609, "c": 6.404}, "sites": [["Zr", "4k", 0, 0, 0.2484], ["Zr", "8n", 0, 0.3344, 0.2493], ["Fe", "2b", 0.5, 0, 0], ["Co", "2c", 0.5, 0, 0.5], ["Co", "4i", 0, 0.1674, 0], ["Co", "4j", 0, 0.1665, 0.5]], "relaxed_in": "r²SCAN", "before_relaxation": {"source": "a calculated one from the Alexandria database", "space_group": "Cmmm", "cell": {"a": 4.51, "b": 13.51, "c": 6.411}, "sites": [["Zr", "4k", 0, 0, 0.2489], ["Zr", "8n", 0, 0.3339, 0.2497], ["Fe", "2b", 0.5, 0, 0], ["Co", "2c", 0.5, 0, 0.5], ["Co", "4i", 0, 0.1671, 0], ["Co", "4j", 0, 0.1667, 0.5]]}}, "values": {"formation_energy_eV_per_atom": -0.277, "energy_above_hull_meV_per_atom": 13, "cohesive_energy_eV_per_atom": 5.48, "band_gap_eV": 0.0, "states_at_fermi_level_per_eV_per_atom": 0.53, "unenhanced_sommerfeld_coefficient_mJ_per_K2_per_mol_of_atoms": 1.25, "density_g_per_cm3": 7.54, "volume_Å3_per_atom": 16.47, "magnetic_order": "ferromagnetic", "kind_of_order_is_decided_in_this_method": true, "net_moment_μB_per_formula_unit": 5.21, "dimensions_of_bonding": 3, "is_polar": false, "nearest_neighbours_Å": {"Zr–Fe": 2.76, "Zr–Co": 2.77}, "neighbours": {"Zr1": "2 Fe at 2.77 Å, 6 Co at 2.78 Å and 6 Zr (1 at 3.18, 4 at 3.20 and 1 at 3.22 Å)", "Zr2": "1 Fe at 2.76 Å, 7 Co (3 at 2.77, 3 at 2.78 and 1 at 2.79 Å) and 6 Zr at 3.19 to 3.23 Å", "Fe": "8 Zr (4 at 2.76 and 4 at 2.77 Å) and 6 Co (2 at 3.20 and 4 at 3.22 Å)", "Co1": "8 Zr (4 at 2.77 and 4 at 2.78 Å), 2 Fe at 3.20 Å and 4 Co at 3.21 Å", "Co2": "8 Zr (4 at 2.77 and 4 at 2.78 Å), 4 Co (2 at 3.19 and 2 at 3.20 Å) and 2 Fe at 3.22 Å", "Co3": "8 Zr (6 at 2.78 and 2 at 2.79 Å) and 6 Co (2 at 3.20 and 4 at 3.21 Å)"}, "lowest_mixture_of_other_formulas": [{"formula": "ZrCo", "space_group": "Pm-3m", "share_of_atoms": 0.833, "formation_energy_eV_per_atom": -0.318, "structure_is_from": "the Materials Project"}, {"formula": "ZrFe2", "space_group": "Fd-3m", "share_of_atoms": 0.125, "formation_energy_eV_per_atom": -0.199, "structure_is_from": "the Materials Project"}, {"formula": "Zr", "share_of_atoms": 0.042}], "energy_above_that_mixture_meV_per_atom": 13}, "run_times": {"relaxation_and_ground_state": ["The learned potential PET-OMat, first guess at the structure, which DFT may not use (12 atoms): 16 s on 4 vCPUs (Intel Xeon).", "r²SCAN single point, 17 runs (12 atoms): from 15 s (160 k-points, light settings) to 77 s (144 k-points, spin-polarised, light settings) on 4 vCPUs (Intel Xeon), summing to 9.9 min.", "r²SCAN single point, 27 runs (spin-polarised): from 9 s (24 atoms, 80 k-points, light settings) to 82 s (24 atoms, 216 k-points) on 16 vCPUs, summing to 15 min.", "r²SCAN relaxation, 3 runs (spin-polarised): from 23 s (12 atoms, 192 k-points, 5 steps) to 3.0 min (24 atoms, 96 k-points, 5 steps) on 16 vCPUs, summing to 4.3 min.", "r²SCAN single point (12 atoms, 144 k-points, spin-polarised, light settings): 83 s on 4 vCPUs (Intel Xeon).", "r²SCAN single point with band energies (12 atoms, 432 k-points, bands at 214 k-points, spin-polarised): 21 s on 16 vCPUs (AMD EPYC).", "Together these used 5.9 vCPU-hours."]}}